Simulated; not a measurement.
{"formula": "CuFe5(PO4)6", "space_group": "R3", "property": "effective masses", "method": {"name": "r²SCAN+U without spin–orbit coupling or phonons, as the bare bands' conductivity masses, averaged over each edge's carriers at 300 K", "program": "The DFT code and BoltzTraP2 26.3.1"}, "notes": ["A carrier's mass is the harmonic mean over directions.", "The distance to the next band is the least at one k-point, among the states within 0.1 eV of the edge.", "A density-of-states mass is that of one band with both spins which would hold as many carriers.", "The moments are held in their order, which a real crystal may have lost at 300 K. Another order, even of nearly the same energy, can halve or double a heavy mass.", "These masses can depend strongly on the U, and with the same U two codes differed by a quarter in one of our tests. Real carriers in such a crystal may hop as small polarons, which are left out.", "Coordinates of k are in the reciprocal axes of the conventional cell.", "The remaining notes are on the crystal's structure and ground state.", "r²SCAN binds monovalent Cu in oxides too weakly against divalent Cu and the metal, by about 0.1 eV for each Cu atom in our test against measurement. So it makes Cu₂O unstable against CuO and Cu, though the real one is stable.", "r²SCAN+U can choose the wrong magnetic order, or give one to a crystal that really has none."], "caution": "Some of these results are doubtful; see the notes after them.", "values": {"electron_mass_mₑ": 13, "electron_masses_by_direction_mₑ": {"in the ab plane": 10, "along c": 25}, "electron_density_of_states_mass_mₑ": 12, "effective_density_of_conduction_states_at_300_K_per_cm3": 1e+21, "conduction_bottom_at": "near k = (0, 0.4, 0.6)", "distance_to_the_next_conduction_band_of_its_spin_eV": 0.0, "distance_to_the_conduction_bottom_of_the_other_spin_eV": 0.88, "hole_mass_mₑ": 4.1, "hole_masses_by_direction_mₑ": {"in the ab plane": 3.4, "along c": 6.9}, "hole_density_of_states_mass_mₑ": 6.3, "effective_density_of_valence_states_at_300_K_per_cm3": 4e+20, "valence_top_at": "zone-boundary point k = (0, 0, 1.5)", "distance_to_the_next_valence_band_of_its_spin_eV": 0.01, "distance_to_the_valence_top_of_the_other_spin_eV": 0.02}, "structure": {"cell": {"a": 8.55, "c": 20.086}, "sites": [["Cu", "3a", 0, 0, 0.0022], ["Fe", "3a", 0, 0, 0.1465], ["Fe", "3a", 0, 0, 0.2923], ["Fe", "3a", 0, 0, 0.4999], ["Fe", "3a", 0, 0, 0.6463], ["Fe", "3a", 0, 0, 0.7932], ["P", "9b", -0.0008, 0.7006, 0.3956], ["P", "9b", 0.038, 0.3702, 0.5645], ["O", "9b", 0.0056, 0.1748, 0.5747], ["O", "9b", 0.0046, 0.2038, 0.9614], ["O", "9b", 0.0119, 0.8355, 0.0742], ["O", "9b", 0.0092, 0.8051, 0.4578], ["O", "9b", 0.1389, 0.6776, 0.0002], ["O", "9b", 0.1453, 0.4613, 0.5027], ["O", "9b", 0.1651, 0.6745, 0.385], ["O", "9b", 0.1683, 0.4855, 0.885]], "relaxed_in": "r²SCAN+U (U = 2.5 eV on Fe)", "starting_structure": "a calculated one from the Alexandria database"}, "ground_state": {"method": "r²SCAN+U", "program": "dft", "energy_above_hull_meV_per_atom": 58, "magnetic_order": "ferrimagnetic"}, "notes_on_the_results": {"notes": ["HSE06 puts the conduction bottom at zone-boundary point k = (0, 0.5, 1), so the electrons' masses may differ from these.", "HSE06 puts the valence top at zone-boundary point k = (0.5, 0, 0.5), so the holes' masses may differ from these.", "The gap of these bands, 1.07 eV, is well under HSE06's, 2.12, but HSE06 can overstate the gaps of such compounds, so either may be the nearer.", "The remaining notes are on the crystal's structure and ground state.", "The crystal has moments on Cu, which has no U, and in our tests on such compounds the gap in r²SCAN+U was typically a third of HSE06's."], "on_the_method": {"known_error": "We have no test on magnets or on bands as narrow as its electrons' and holes', whose masses depend strongly on the functional and the U, and whose real carriers often hop as small polarons."}}, "run_times": {"this_property": ["r²SCAN+U single point with band energies, 6 runs (36 atoms, 98 k-points, spin-polarised): from 33 s (bands at 1 k-point) to 5.4 min (bands at 320 k-points) on 16 vCPUs (AMD EPYC), summing to 18 min.", "BoltzTraP2, band interpolation and Boltzmann transport (36 atoms, 19 bands, 443 irreducible k-points): 6 s on 4 vCPUs (Intel Xeon).", "Together these used 4.8 vCPU-hours."]}}